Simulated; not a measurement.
{"formula": "PbTe", "space_group": "Fm-3m", "property": "self-trapping of a carrier as a small polaron", "of": {"carrier": "hole"}, "method": {"name": "r²SCAN+rVV10 supercell at one k-point, searched from several distortions in PBEsol, with the carrier's self-interaction avoided by taking its energy from an orbital of the distorted, neutral cell and its forces from a run with a twentieth of it", "program": "VASP 6.6.1, with our DFT code for the permittivities", "known_error": "In 34 cases in oxides and halides, of which only three were free holes, it agreed with measurement on whether a carrier traps itself."}, "notes": ["A starting distortion around a single atom was calculated for Te and Pb.", "The values leave out spin–orbit coupling.", "The remaining notes are on the crystal's structure and ground state.", "The ground state's two gaps alone don't show whether spin–orbit coupling has inverted the bands.", "Without spin–orbit coupling, the gap in r²SCAN+rVV10 of a compound of Pb, Bi or Po can be far wider than the real one, as it is in PbTe and Bi₂Te₃.", "With spin–orbit coupling a gap in r²SCAN+rVV10 is usually too narrow, unless the bands are inverted, so it needn't be nearer the real one than the gap without."], "structure": {"cell": {"a": 6.49}, "sites": [["Pb", "4a", 0, 0, 0], ["Te", "4b", 0.5, 0.5, 0.5]], "relaxed_in": "r²SCAN+rVV10", "starting_structure": "a calculated one from the Materials Project"}, "values": {"trapping_energy_eV": 0.0}, "ground_state": {"method": "r²SCAN+rVV10", "program": "our DFT code", "energy_above_hull_meV_per_atom": 0, "magnetic_order": "none"}, "repeats": [{"of": "the study of self-trapping", "report": ["Self-trapping wasn't repeated, since no localised state was found."]}], "notes_on_the_results": {"notes": ["The supercell has 54 atoms, and its images lie 13.8 Å apart. In that cell, at one mean-value k-point, away from Γ, VASP relaxed three starting distortions with PBEsol, in which none bound the hole, and then the likeliest of them with r²SCAN+rVV10. In r²SCAN+rVV10, at that k-point, the undistorted cell's highest filled orbital is 59% on Te and 41% on Pb, counting only what lies within spheres about the atoms.", "No self-trapped hole was found. From the likeliest starting structure it spread too far to count as localised in both functionals, even when the forces that it exerts on the atoms were artificially increased. So the trapping energy is given as 0. A large polaron, wider than the cell, isn't ruled out.", "The remaining notes are on the crystal's structure and ground state.", "The crystal's relaxation began in space group Pnma with 8 atoms in the primitive cell, and ended within 0.03 Å of the higher symmetry of space group Fm-3m."]}, "run_times": {"this_property": ["Our DFT code, r²SCAN single point, 2 runs (2 atoms): 5 s (5×5×5 k-mesh) and 5 s (8×8×8 k-mesh) on 4 vCPUs (AMD EPYC).", "Our DFT code, r²SCAN single point with band energies, 2 runs (2 atoms, 5×5×5 k-mesh): 6 s (bands at 47 k-points) and 6 s (bands at 13 k-points) on 4 vCPUs (AMD EPYC).", "Our DFT code, r²SCAN DFPT Γ-point phonons, permittivity and Born charges with their ground state (2 atoms, 7×7×7 k-mesh, 11×11×11 k-mesh for the density and further k-points of its own for the field's response): 56 s on 4 vCPUs (AMD EPYC).", "Our DFT code, r²SCAN DFPT Γ-point phonons with their ground state (2 atoms, 11×11×11 k-mesh): 16 s on 4 vCPUs (AMD EPYC)."]}}